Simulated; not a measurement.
{"formula": "BaAu10Sb", "space_group": "Pmmm", "property": "Mössbauer parameters", "of": {"nucleus": "121Sb"}, "method": {"name": "r²SCAN", "program": "dft", "known_error": "In our tests its isomer shifts missed 16 measured ones by 0.5 mm/s on average, and its quadrupole couplings missed 83 measured ones of various elements, three of them Sb's, by 10% in the median."}, "notes": ["The parameters are for atoms at rest. Velocities are for the γ ray of 37.13 keV. The coupling is eQVzz, for the ground level's tabulated quadrupole moment Q of −543 mb (Stone, IAEA, INDC(NDS)-0833, 2021).", "The isomer shift is against InSb, from the density at the nucleus by a straight line that is fitted to the measured shifts of 16 sites. In our tests that line put InSb itself at +0.47 mm/s, and not at zero. How well it ranks similar crystals hasn't been tested.", "Spin–orbit coupling is left out, which can move the gradients at and beside Au and Sb. In our tests it moved some heavy elements' by next to nothing, and Bi's in Bi₂Se₃ by over half."], "caution": "Some of these results are doubtful; see the notes after them.", "structure": {"cell": {"a": 4.63, "b": 5.664, "c": 9.775}, "sites": [["Ba", "1a", 0, 0, 0], ["Au", "1d", 0.5, 0, 0.5], ["Au", "1f", 0.5, 0.5, 0], ["Au", "2q", 0, 0, 0.3446], ["Au", "2r", 0, 0.5, 0.1925], ["Au", "4v", 0.5, 0.2457, 0.247], ["Sb", "1g", 0, 0.5, 0.5]], "relaxed_in": "r²SCAN", "starting_structure": "a calculated one from the Alexandria database"}, "values": {"sites": {"Sb": {"isomer_shift_mm_per_s": -4.84, "quadrupole_coupling_mm_per_s": 6.74, "Vzz_1e21_V_per_m2": -15.4, "asymmetry": 0.37, "Vzz_axis": "along a"}}}, "ground_state": {"method": "r²SCAN", "program": "dft", "energy_above_hull_meV_per_atom": 82, "magnetic_order": "none"}, "notes_on_the_results": {"notes": ["At Sb, a coarser mesh of k-points changes the quadrupole coupling by 0.42 mm/s.", "By Löwdin's projections, Sb's valence shell holds 1.97 s and 3.44 p electrons, of which the p orbital along the axis of Vzz holds 1.24 electrons, and the two across it 1.10 each on average. These counts move charge from anions to cations, so they compare only between sites with like neighbours, and to about 0.03 electron. In our tests an imbalance of under 0.2 electron followed the gradient poorly. In a few test crystals an s electron was worth about −19 mm/s of shift, and a p electron +1."]}, "run_times": {"this_property": ["r²SCAN single point with electric field gradients, 2 runs (12 atoms): 18 s (360 k-points) and 47 s (770 k-points) on 16 vCPUs (Intel Xeon).", "r²SCAN single point (12 atoms, 360 k-points): 23 s on 16 vCPUs (Intel Xeon).", "Together these used 23 vCPU-minutes."]}}